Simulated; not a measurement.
{"formula": "AgGaGeS4", "space_group": "I-4", "property": "relaxed structure and formation energy", "method": {"name": "r²SCAN", "program": "dft", "known_error": "On compounds other than oxides and halides in our tests, it missed measured formation enthalpies by 0.06 eV per atom and volumes by 1.6% on average. Its competing phases and elements may have used any of our builds. Put on one zero, their energies agreed within 0.13 meV per atom in nine of ten, but about one magnetic run in fifty ended in another state."}, "notes": ["A learned potential took the relaxation's first steps, and DFT finished it. No distortion of lower symmetry was looked for, except any that an order of spins or orbitals brings, so the crystal may be unstable against one.", "The hull is built from a list of measured and predicted phases of these elements, in the same method. Most of those were relaxed by a learned potential and then loosely by DFT, which in a few left the potential's cell as it was.", "In our tests the cohesive energies of 22 transition metals missed by 0.4 eV per atom on average, and a compound carries its elements' errors in proportion.", "r²SCAN puts Cu's and Ag's filled d levels too high, so such a compound's gap is typically 0.6 to 1.1 eV too narrow, and can close."], "caution": "Some of these results are doubtful; see the notes after them.", "structure": {"cell": {"a": 5.737, "c": 9.675}, "sites": [["Ag", "2a", 0, 0, 0], ["Ga", "2b", 0, 0, 0.5], ["Ge", "2c", 0, 0.5, 0.25], ["S", "8g", 0.2187, 0.2435, 0.3646]], "relaxed_in": "r²SCAN", "before_relaxation": {"source": "a calculated one from the Alexandria database", "space_group": "I-4", "cell": {"a": 5.763, "c": 9.851}, "sites": [["Ag", "2a", 0, 0, 0], ["Ga", "2b", 0, 0, 0.5], ["Ge", "2c", 0, 0.5, 0.25], ["S", "8g", 0.2201, 0.2433, 0.3645]]}}, "values": {"formation_energy_eV_per_atom": -0.535, "energy_above_hull_meV_per_atom": 0, "cohesive_energy_eV_per_atom": 3.59, "band_gap_eV": 2.32, "gap_is_direct": false, "least_direct_gap_eV": 2.56, "density_g_per_cm3": 3.95, "volume_Å3_per_atom": 22.74, "magnetic_order": "none", "dimensions_of_bonding": 3, "is_polar": false, "nearest_neighbours_Å": {"Ge–S": 2.23, "Ga–S": 2.29, "Ag–S": 2.55}, "neighbours": {"Ag": "4 S at 2.55 Å [AgS₄ tetrahedron, angles 105 to 118°]", "Ga": "4 S at 2.29 Å [GaS₄ tetrahedron]", "Ge": "4 S at 2.23 Å [GeS₄ tetrahedron, angles 104 to 120°]", "S": "1 Ge at 2.23 Å, 1 Ga at 2.29 Å and 1 Ag at 2.55 Å"}, "shortest_distances_of_other_pairs_Å": {"Ag–Ge": 3.75, "Ga–Ge": 3.75}, "lowest_mixture_of_other_formulas": [{"formula": "AgGaS2", "space_group": "I-42d", "share_of_atoms": 0.571, "formation_energy_eV_per_atom": -0.634, "structure_is_from": "the Materials Project"}, {"formula": "GeS2", "space_group": "P2_1/c", "share_of_atoms": 0.429, "formation_energy_eV_per_atom": -0.402, "structure_is_from": "the Materials Project"}], "energy_above_that_mixture_meV_per_atom": 0}, "measured": ["Measured on AgGaGeS4 (Fdd2): band gap 2.83 eV.", "Measured on AgGaGeS4 (Fdd2): band gap 2.8 eV.", "Measured on AgGaGeS4 (Fdd2): band gap 2.95 eV.", "Measured on AgGaGeS4 (Fdd2): density 3.97 g/cm³ (X-ray density, X-ray diffraction).", "Measured on AgGaGeS4 (orthorhombic, Fdd2): density 3.9726 g/cm³ (X-ray density)."], "notes_on_the_results": {"notes": ["Through its 4 S, Ag shares corners with 4 Ga and 4 Ge. Through its 4 S, Ga shares corners with 4 Ag and 4 Ge. Through its 4 S, Ge shares corners with 4 Ag and 4 Ga.", "The formation energy is relative to fcc Ag, α-Ga, diamond Ge and orthorhombic S₈.", "Learned potentials relaxed some other structures of this formula and put them higher, and DFT didn't calculate them, so one may still be lower. The nearest is in space group P1, and is estimated to lie about 15 meV per atom higher.", "The relaxed crystal is itself among the listed phases, one from Alexandria.", "No moments survive from a start with parallel spins.", "The band gap is indirect, from a point near k = (0.64, 0.06, 0.03) to Γ. The least direct gap lies at Γ. Here k is in the reciprocal axes of the conventional cell."]}, "run_times": {"relaxation_and_ground_state": ["The learned potential PET-MAD, first guess at the structure, which DFT may not use (7 atoms): 11 s on 4 vCPUs (AMD EPYC).", "r²SCAN single point, 2 runs (7 atoms): 7 s (4×4×4 k-mesh, spin-polarised) and 7 s (245 k-points) on 4 vCPUs (AMD EPYC).", "r²SCAN relaxation (7 atoms, 4×4×4 k-mesh, 4 steps): 7 s on 4 vCPUs (AMD EPYC).", "r²SCAN single point with band energies, 3 runs (7 atoms, 4×4×4 k-mesh): from 7 s (bands at 18 k-points) to 11 s (bands at 63 k-points) on 4 vCPUs (AMD EPYC), summing to 27 s.", "Together these used 3.9 vCPU-minutes."]}}